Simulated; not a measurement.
{"formula": "MgGa2O4", "space_group": "Imma", "property": "point defect", "of": {"defect": "interstitial H"}, "method": {"name": "HSE06 supercell at one k-point, with the atoms held where r²SCAN left them after a search in PBEsol, and corrected for its size", "program": "VASP 6.6.1, with our DFT code for the band gap and the permittivities, and pydefect 0.10.1 for the correction", "known_error": "Hydrogen's levels were 0.09 eV from measured ones on average in eight semiconductors, though in wide gaps it came out deep where a shallow state is also seen."}, "notes": ["Charges from +1 to −1 were calculated, in a supercell of 84 atoms whose images lie 10.1 Å apart. There, at one mean-value k-point, away from Γ, VASP relaxed twelve defect structures with PBEsol, and then, with r²SCAN, the best at each charge that the defect held. A relaxation stops, often at its first step in the second functional, once it is predicted to gain under 4 meV more in the first or 8 meV in the second, and that gain is counted. One that runs out of steps may have up to 50 meV left. The size correction (after Kumagai and Oba) uses a static permittivity of 9.1 to 10.5 by axis.", "Only its likeliest places were calculated, so a lower one may have been missed. Only the nearest neighbours are listed, so longer bonds may be left out.", "The remaining notes are on the crystal's structure and ground state.", "The gap in r²SCAN is typically 20 to 30% too narrow, by our tests."], "caution": "Some of these results are doubtful; see the notes after them.", "values": {"host_band_gap_eV": 4.55, "stable_charges": [1, -1], "transition_levels": [{"charges": "+1/-1", "above_valence_band_eV": 4.24, "below_conduction_band_eV": 0.31}]}, "structure": {"cell": {"a": 5.814, "b": 5.898, "c": 8.241}, "sites": [["Mg", "4c", 0.25, 0.25, 0.25], ["Ga", "4a", 0, 0, 0], ["Ga", "4e", 0, 0.25, 0.6347], ["O", "8h", 0, 0.009, 0.2375], ["O", "8i", 0.2359, 0.25, 0.0003]], "relaxed_in": "r²SCAN", "starting_structure": "a calculated one from the Materials Project"}, "ground_state": {"method": "r²SCAN", "program": "our DFT code", "energy_above_hull_meV_per_atom": 6, "magnetic_order": "none"}, "notes_on_the_results": {"notes": ["VASP then ran HSE06 on three of the defect's structures and on the perfect cell, with the atoms held. Those are the states that were stable in r²SCAN or might become so, and the hybrid hasn't tested any other charge. The valence-band top is the perfect cell's highest level, moved by r²SCAN's step from its k-point to the true top, and the gap of 4.5 eV is HSE06's by our DFT code.", "As the Fermi level rises through the gap, the defect's charge goes from +1 to −1. (+1/−1) lies 4.24 eV above the valence-band top and 0.31 eV below the conduction-band bottom. It takes more than one electron at once (negative U), and there the charge 0 lies 0.27 eV higher by a hydrogen-like estimate.", "Counting from the valence-band top, the study from r²SCAN's energies, in the same gap, has (+1/−1) at 4.15 eV.", "At a charge of +1, it has 1 O at 1.05 Å. At a charge of −1, it has 2 Ga at 1.66 Å.", "HSE06 often makes so wide a gap too narrow, by a few tenths of an eV or, in the widest, by over 2 eV, so levels may lie further from one edge or both than is given, and one just inside the true gap may be missed.", "The remaining notes are on the crystal's structure and ground state.", "The crystal lies 6 meV per atom above another structure of this formula, one from OQMD in space group P4_122."]}, "run_times": {"this_property": ["Our DFT code, r²SCAN single point (14 atoms, 4×4×4 k-mesh): 5 s on 4 vCPUs (Intel Xeon 6975P-C).", "Our DFT code, HSE06 single point with band energies (14 atoms, 48 k-points, bands at 1 k-point): 23 s on 16 vCPUs (AMD EPYC).", "Our DFT code, r²SCAN single point with band energies (14 atoms, 5×5×5 k-mesh, bands at 4 k-points): 8 s on 4 vCPUs (AMD EPYC).", "Our DFT code, r²SCAN DFPT Γ-point phonons, permittivity and Born charges with their ground state (14 atoms, 4×4×4 k-mesh, further k-points of its own for the field's response): 25 s on 16 vCPUs (AMD EPYC).", "pydefect, finite-size charge corrections, 17 runs: 2 to 4 s each on 4 vCPUs (AMD EPYC), summing to 44 s.", "Its runs, timed or not, include those on the perfect crystal, and the semilocal search for the defect's structures."]}}